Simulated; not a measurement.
{"formula": "Sc2Pd4GaAl", "space_group": "P4/mmm", "property": "Bader charges", "method": {"name": "r²SCAN, with Bader's analysis of the density", "program": "our DFT code", "known_error": "In our tests on over 100 crystals, our DFT code's and VASP's mean charges of an element differed by 0.01 e in the median, and by about 0.3 e at most, in perchlorates, where our DFT code's match a calculation with all the electrons."}, "notes": ["A Bader charge is not an oxidation state: in a salt it's usually smaller, and in an alloy it also counts how the atoms share the space.", "Our own script averages the atoms' charges, and gives any maximum of the density on a bond between two like atoms of a non-metal or metalloid to those atoms.", "Electrons between the atoms, as in an electride, count as an atom's unless the density has a maximum there."], "structure": {"cell": {"a": 4.48, "c": 6.349}, "sites": [["Sc", "1a", 0, 0, 0], ["Sc", "1d", 0.5, 0.5, 0.5], ["Pd", "4i", 0, 0.5, 0.2466], ["Ga", "1b", 0, 0, 0.5], ["Al", "1c", 0.5, 0.5, 0]], "relaxed_in": "r²SCAN", "starting_structure": "a calculated one from the Open Quantum Materials Database"}, "values": {"mean_charges_e": {"Sc": 1.64, "Pd": -1.19, "Ga": 0.17, "Al": 1.3}, "mean_basin_volumes_Å3": {"Sc": 9.9, "Pd": 20.8, "Ga": 14.9, "Al": 9.6}}, "ground_state": {"method": "r²SCAN", "program": "our DFT code", "energy_above_hull_meV_per_atom": 1, "magnetic_order": "none"}, "run_times": {"this_property": ["Our DFT code, r²SCAN single point with Bader charges (8 atoms, 720 k-points): 23 s on 4 vCPUs (AMD EPYC)."]}}